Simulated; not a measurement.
{"formula": "Cu5AlSi", "space_group": "Cmcm", "property": "Bader charges", "method": {"name": "r²SCAN, with Bader's analysis of the density", "program": "our DFT code", "known_error": "In our tests on over 100 crystals, our DFT code's and VASP's mean charges of an element differed by 0.01 e in the median, and by about 0.3 e at most, in perchlorates, where our DFT code's match a calculation with all the electrons."}, "notes": ["Sites are numbered by element in the order of the structure's list, and are given only where an element's atoms differ by 0.05 e or more.", "A Bader charge is not an oxidation state: in a salt it's usually smaller, and in an alloy it also counts how the atoms share the space.", "Our own script averages the atoms' charges, and gives any maximum of the density on a bond between two like atoms of a non-metal or metalloid to those atoms.", "Electrons between the atoms, as in an electride, count as an atom's unless the density has a maximum there."], "structure": {"cell": {"a": 6.674, "b": 5.384, "c": 9.684}, "sites": [["Cu", "4c", 0, 0.0772, 0.25], ["Cu", "16h", 0.2061, 0.3551, 0.11], ["Al", "4c", 0, 0.6406, 0.25], ["Si", "4a", 0, 0, 0]], "relaxed_in": "r²SCAN", "starting_structure": "a calculated one from the Alexandria database"}, "values": {"mean_charges_e": {"Cu": -0.33, "Al": 1.6, "Si": 0.06}, "charges_of_unlike_sites_e": {"Cu1": -0.4, "Cu2": -0.32}, "mean_basin_volumes_Å3": {"Cu": 13.2, "Al": 7.7, "Si": 13.4}}, "ground_state": {"method": "r²SCAN", "program": "our DFT code", "energy_above_hull_meV_per_atom": 95, "magnetic_order": "none"}, "run_times": {"this_property": ["Our DFT code, r²SCAN single point with Bader charges (14 atoms, 486 k-points): 39 s on 16 vCPUs (Intel Xeon)."]}}